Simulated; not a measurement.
{"formula": "Sr3B2S6", "space_group": "C2/c", "property": "electronic permittivity and Born charges", "method": {"name": "HSE06 perturbation theory, with the ions held, on the structure from r²SCAN", "program": "dft", "known_error": "In our tests of HSE06 on 19 crystals without moments, the electronic permittivity was typically 2% from the measured one, and at worst 35% too low."}, "notes": ["The indices and the reflectance, at normal incidence, hold well below the gap and above the vibrations, and the polarisability is by Clausius and Mossotti's relation. A single permittivity is a mean over directions, and the single index and the reflectance follow from the mean electronic permittivity. The principal indices are listed lowest first, and the birefringence is their spread.", "Tensors have x along a and y in the plane of a and b, and a Born tensor is that of the atom at its site's listed position, with a row for each direction of the field. An element's sites are numbered in the structure's order.", "The structure's stability wasn't tested in HSE06.", "The remaining notes are on the crystal's structure and ground state.", "The gap in r²SCAN is typically 20 to 30% too narrow, by our tests."], "values": {"electronic_permittivity": 4.1, "refractive_index": 2.03, "principal_refractive_indices": [1.905, 2.08, 2.087], "birefringence": 0.182, "reflectance_below_the_gap": 0.115, "electronic_polarisability_Å3_per_formula_unit": 31.3, "electronic_permittivity_tensor": [[3.92, 0, -0.34], [0, 4.36, 0], [-0.34, 0, 4.03]], "born_charges_e": [{"site": "Sr1", "mean": 2.52, "tensor": [[2.58, 0, 0.35], [0, 2.8, 0], [0.14, 0, 2.17]]}, {"site": "Sr2", "mean": 2.45, "tensor": [[2.53, 0.3, 0.04], [0.16, 2.18, -0.02], [0.13, -0.18, 2.64]]}, {"site": "B", "mean": 1.43, "tensor": [[0.84, -0.25, -1.2], [-0.27, 2.26, 0.29], [-1.19, 0.26, 1.21]]}, {"site": "S1", "mean": -1.69, "tensor": [[-1.52, 0.02, 0.29], [0.04, -1.89, 0.03], [0.23, 0.04, -1.65]]}, {"site": "S2", "mean": -1.76, "tensor": [[-1.36, -0.04, 0.14], [-0.02, -2.52, 0.04], [0.16, 0.06, -1.4]]}, {"site": "S3", "mean": -1.7, "tensor": [[-1.78, 0.13, 0.56], [0.13, -1.43, -0.07], [0.59, -0.09, -1.88]]}]}, "structure": {"cell": {"a": 10.241, "b": 6.646, "c": 15.512, "beta": 102.3}, "sites": [["Sr", "4e", 0, 0.0192, 0.25], ["Sr", "8f", 0.1628, 0.4862, 0.5868], ["B", "8f", 0.1386, 0.3967, 0.8649], ["S", "8f", 0.0744, 0.2027, 0.9294], ["S", "8f", 0.111, 0.3416, 0.3923], ["S", "8f", 0.2218, 0.3069, 0.7801]], "relaxed_in": "r²SCAN", "starting_structure": "a measured one from the Crystallography Open Database"}, "ground_state": {"method": "r²SCAN", "program": "dft", "energy_above_hull_meV_per_atom": 0, "magnetic_order": "none"}, "run_times": {"this_property": ["HSE06 single point (22 atoms, 9 k-points): 17 s on 16 vCPUs (AMD EPYC).", "HSE06 DFPT permittivity and Born charges with their ground state (22 atoms, 9 k-points, 72-point k-mesh for the field's response in a reduced basis, 4-point k-mesh for the exact exchange in that response): 54 min on 32 vCPUs (AMD EPYC).", "Together these used 29 vCPU-hours."]}}